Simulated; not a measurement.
{"series": "Core levels after adsorption of AcOH on hydroxylated crystalline oxides", "what_changes": "the oxide", "about": "These values are gathered from the members' own records, and the series may have further members that aren't given here. A pair of members is compared in the methods that have both. The methods disagree on it if two put it in opposite orders, each by more than any stated margin, and it's otherwise too close to tell if one is within that margin. Signs are counted likewise. A percentage is null where the mean size is within the margin. Agreement between methods doesn't show that they're right.", "quantities": [{"quantity": "O 1s binding energy from the clean face's vacuum level, in eV", "methods_and_checks": ["Plane-wave PAW DFT in VASP 6.6.1, as the difference of total energies with and without a core hole, corrected on a surface for the hole's periodic images. Each functional takes the same structure, which r²SCAN+rVV10 in our DFT code relaxed, mostly from a learned potential's proposal. Each element's binding energies are tied to one measured line, so the functionals' agreement on their size shows little, and it's their changes between members that test them. The runs have a frozen core, and on our test molecules r²SCAN's 2p shifts of Al, Si, P and S were on average 6 to 7% larger than all-electron PySCF's, by up to 0.6 eV, and some metals' were off by as large a share or more. A small shift whose initial- and final-state parts nearly cancel can be off by a larger one. A member with unlike atoms of an element gives the sort that its note names. Unless the quantity names an element, that atom can be of another element from one member to the next, as the one that binds comes first. Outside metals each face has its own zero, its vacuum level, so a change of binding energy between faces includes that of their potentials, and spectra wouldn't show it as it stands. Members can differ in their site and coverage, and their own records have the known errors."], "members": [{"member": "hydroxylated α-Al₂O₃(0001), with 15.3 bridging OH per nm²", "note": "1s of O in AcOH (which has no bond to the surface), bonded to H and C", "r²SCAN": 537.58, "HSE06": 537.56, "PBEsol": 537.56}, {"member": "α-cristobalite SiO₂(101) with 4.9 single silanols per nm²", "note": "1s of O in AcOH (which has no bond to the surface), bonded to C; its sort is unchecked against measurements", "r²SCAN": 538.3, "HSE06": 538.28, "PBEsol": 538.35}, {"member": "hydroxylated wurtzite ZnO(0001), with 5.6 bridging OH per nm²", "note": "1s of O in AcOH, bonded to C, and to Zn of the surface; its own record has a doubt", "r²SCAN": 533.79, "HSE06": 533.67, "PBEsol": 533.93}, {"member": "hydroxylated monoclinic ZrO₂(-111), with 4.5 bridging OH per nm²", "note": "1s of O in AcOH, bonded to C, and to Zr of the surface; its sort is unchecked against measurements", "r²SCAN": 536.84, "HSE06": 536.82, "PBEsol": 536.88}, {"member": "hydroxylated hexagonal La₂O₃(0001), with 10.0 OH per nm²", "note": "1s of O in AcOH, bonded to C, and to 2 La of the surface; its own record has a doubt; its sort is unchecked against measurements. Its energy was slow to settle, as La₂O₃'s is without a hole too.", "r²SCAN": 534.27, "HSE06": 534.22, "PBEsol": 534.35}, {"member": "hydroxylated monoclinic HfO₂(-111), with 2.3 terminal OH and 2.3 bridging OH per nm²", "note": "1s of O in AcOH, bonded to C, and to Hf of the surface; its sort is unchecked against measurements", "r²SCAN": 537.44, "HSE06": 537.42, "PBEsol": 537.46}]}, {"quantity": "shift from free AcOH's O bonded to H and C, in eV", "methods_and_checks": ["Plane-wave PAW DFT in VASP 6.6.1, as the difference of total energies with and without a core hole, corrected on a surface for the hole's periodic images. Each functional takes the same structure, which r²SCAN+rVV10 in our DFT code relaxed, mostly from a learned potential's proposal. Each element's binding energies are tied to one measured line, so the functionals' agreement on their size shows little, and it's their changes between members that test them. The runs have a frozen core, and on our test molecules r²SCAN's 2p shifts of Al, Si, P and S were on average 6 to 7% larger than all-electron PySCF's, by up to 0.6 eV, and some metals' were off by as large a share or more. A small shift whose initial- and final-state parts nearly cancel can be off by a larger one. A member with unlike atoms of an element gives the sort that its note names. Unless the quantity names an element, that atom can be of another element from one member to the next, as the one that binds comes first. Outside metals each face has its own zero, its vacuum level, so a change of binding energy between faces includes that of their potentials, and spectra wouldn't show it as it stands. Members can differ in their site and coverage, and their own records have the known errors."], "members": [{"member": "hydroxylated α-Al₂O₃(0001), with 15.3 bridging OH per nm²", "note": "1s of O in AcOH (which has no bond to the surface), bonded to H and C; counted from free AcOH's O bonded to H and C", "r²SCAN": -2.55, "HSE06": -2.58, "PBEsol": -2.58}, {"member": "α-cristobalite SiO₂(101) with 4.9 single silanols per nm²", "note": "1s of O in AcOH (which has no bond to the surface), bonded to H and C; counted from free AcOH's O bonded to H and C; its sort is unchecked against measurements", "r²SCAN": -0.46, "HSE06": -0.45, "PBEsol": -0.5}, {"member": "hydroxylated wurtzite ZnO(0001), with 5.6 bridging OH per nm²", "note": "1s of O in AcOH, bonded to H and C, and to Zn of the surface; counted from free AcOH's O bonded to H and C; its own record has a doubt", "r²SCAN": -4.71, "HSE06": -4.75, "PBEsol": -4.65}, {"member": "hydroxylated monoclinic ZrO₂(-111), with 4.5 bridging OH per nm²", "note": "1s of O in AcOH, bonded to H and C; counted from free AcOH's O bonded to H and C; its sort is unchecked against measurements", "r²SCAN": -2.52, "HSE06": -2.54, "PBEsol": -2.53}, {"member": "hydroxylated hexagonal La₂O₃(0001), with 10.0 OH per nm²", "note": "1s of O in AcOH, bonded to H and C; counted from free AcOH's O bonded to H and C; its own record has a doubt; its sort is unchecked against measurements. Its energy was slow to settle, as La₂O₃'s is without a hole too.", "r²SCAN": -4.5, "HSE06": -4.51, "PBEsol": -4.51}, {"member": "hydroxylated monoclinic HfO₂(-111), with 2.3 terminal OH and 2.3 bridging OH per nm²", "note": "1s of O in AcOH, bonded to H and C; counted from free AcOH's O bonded to H and C; its sort is unchecked against measurements", "r²SCAN": -1.88, "HSE06": -1.89, "PBEsol": -1.92}], "agreement": {"margin": 0.1, "all methods": {"on_each_member's_sign": {"agree": 6, "disagree": 0}, "on_each_pair's_order": {"agree": 14, "disagree": 0, "too_close_to_tell": 1}}, "HSE06 against r²SCAN": {"on_each_member's_sign": {"agree": 6, "disagree": 0}, "on_each_pair's_order": {"agree": 14, "disagree": 0, "too_close_to_tell": 1}, "mean_difference": -0.0167, "mean_absolute_difference_as_percent_of_the_mean_size": 0.7, "mean_absolute_difference_in_changes_between_members_as_percent_of_their_mean_size": 1.1}, "PBEsol against r²SCAN": {"on_each_member's_sign": {"agree": 6, "disagree": 0}, "on_each_pair's_order": {"agree": 14, "disagree": 0, "too_close_to_tell": 1}, "mean_difference": -0.0117, "mean_absolute_difference_as_percent_of_the_mean_size": 1.1, "mean_absolute_difference_in_changes_between_members_as_percent_of_their_mean_size": 2.1}}}, {"quantity": "C 1s binding energy from the clean face's vacuum level, in eV", "methods_and_checks": ["Plane-wave PAW DFT in VASP 6.6.1, as the difference of total energies with and without a core hole, corrected on a surface for the hole's periodic images. Each functional takes the same structure, which r²SCAN+rVV10 in our DFT code relaxed, mostly from a learned potential's proposal. Each element's binding energies are tied to one measured line, so the functionals' agreement on their size shows little, and it's their changes between members that test them. The runs have a frozen core, and on our test molecules r²SCAN's 2p shifts of Al, Si, P and S were on average 6 to 7% larger than all-electron PySCF's, by up to 0.6 eV, and some metals' were off by as large a share or more. A small shift whose initial- and final-state parts nearly cancel can be off by a larger one. A member with unlike atoms of an element gives the sort that its note names. Unless the quantity names an element, that atom can be of another element from one member to the next, as the one that binds comes first. Outside metals each face has its own zero, its vacuum level, so a change of binding energy between faces includes that of their potentials, and spectra wouldn't show it as it stands. Members can differ in their site and coverage, and their own records have the known errors."], "members": [{"member": "hydroxylated α-Al₂O₃(0001), with 15.3 bridging OH per nm²", "note": "1s of C in AcOH (which has no bond to the surface), bonded to 2 O and C; its own record has a doubt. Its energy was slow to settle, probably as electrons drifted into a level that the hole pulls down, so every functional's value may include some or all of that transfer. Its values, but for PBEsol's, are from a second start, which stops sooner, with less transfer of electrons, and where a transfer is real the first may be the better.", "HSE06": 293.88, "PBEsol": 293.48}, {"member": "α-cristobalite SiO₂(101) with 4.9 single silanols per nm²", "note": "1s of C in AcOH (which has no bond to the surface), bonded to 2 O and C; its own record has a doubt; its sort is unchecked against measurements. Its energy was slow to settle, probably as electrons drifted into a level that the hole pulls down, so every functional's value may include some or all of that transfer.", "HSE06": 295.58, "PBEsol": 295.18}, {"member": "hydroxylated wurtzite ZnO(0001), with 5.6 bridging OH per nm²", "note": "1s of C in AcOH, bonded to 2 O and C, and to O of the surface; its own record has a doubt", "r²SCAN": 291.98, "HSE06": 292.13, "PBEsol": 291.95}, {"member": "hydroxylated monoclinic ZrO₂(-111), with 4.5 bridging OH per nm²", "note": "1s of C in AcOH, bonded to 2 O and C; its own record has a doubt; its sort is unchecked against measurements. Its energy was slow to settle, probably as electrons drifted into a level that the hole pulls down, so every functional's value may include some or all of that transfer.", "r²SCAN": 293.76, "HSE06": 294.08, "PBEsol": 293.59}, {"member": "hydroxylated hexagonal La₂O₃(0001), with 10.0 OH per nm²", "note": "1s of C in AcOH, bonded to 2 O and C, and to O of the surface; its own record has a doubt; its sort is unchecked against measurements. Its energy was slow to settle, as La₂O₃'s is without a hole too.", "r²SCAN": 292.58, "HSE06": 292.78, "PBEsol": 292.48}, {"member": "hydroxylated monoclinic HfO₂(-111), with 2.3 terminal OH and 2.3 bridging OH per nm²", "note": "1s of C in AcOH, bonded to 2 O and C; its own record has a doubt; its sort is unchecked against measurements. Its energy was slow to settle, probably as electrons drifted into a level that the hole pulls down, so every functional's value may include some or all of that transfer.", "HSE06": 294.66, "PBEsol": 294.14}]}, {"quantity": "shift from free AcOH's C bonded to 2 O and C, in eV", "methods_and_checks": ["Plane-wave PAW DFT in VASP 6.6.1, as the difference of total energies with and without a core hole, corrected on a surface for the hole's periodic images. Each functional takes the same structure, which r²SCAN+rVV10 in our DFT code relaxed, mostly from a learned potential's proposal. Each element's binding energies are tied to one measured line, so the functionals' agreement on their size shows little, and it's their changes between members that test them. The runs have a frozen core, and on our test molecules r²SCAN's 2p shifts of Al, Si, P and S were on average 6 to 7% larger than all-electron PySCF's, by up to 0.6 eV, and some metals' were off by as large a share or more. A small shift whose initial- and final-state parts nearly cancel can be off by a larger one. A member with unlike atoms of an element gives the sort that its note names. Unless the quantity names an element, that atom can be of another element from one member to the next, as the one that binds comes first. Outside metals each face has its own zero, its vacuum level, so a change of binding energy between faces includes that of their potentials, and spectra wouldn't show it as it stands. Members can differ in their site and coverage, and their own records have the known errors."], "members": [{"member": "hydroxylated α-Al₂O₃(0001), with 15.3 bridging OH per nm²", "note": "1s of C in AcOH (which has no bond to the surface), bonded to 2 O and C; counted from free AcOH's C bonded to 2 O and C; its own record has a doubt. Its energy was slow to settle, probably as electrons drifted into a level that the hole pulls down, so every functional's value may include some or all of that transfer. Its values, but for PBEsol's, are from a second start, which stops sooner, with less transfer of electrons, and where a transfer is real the first may be the better.", "HSE06": -1.6, "PBEsol": -1.69}, {"member": "α-cristobalite SiO₂(101) with 4.9 single silanols per nm²", "note": "1s of C in AcOH (which has no bond to the surface), bonded to 2 O and C; counted from free AcOH's C bonded to 2 O and C; its own record has a doubt; its sort is unchecked against measurements. Its energy was slow to settle, probably as electrons drifted into a level that the hole pulls down, so every functional's value may include some or all of that transfer.", "HSE06": 0.11, "PBEsol": 0.01}, {"member": "hydroxylated wurtzite ZnO(0001), with 5.6 bridging OH per nm²", "note": "1s of C in AcOH, bonded to 2 O and C, and to O of the surface; counted from free AcOH's C bonded to 2 O and C; its own record has a doubt", "r²SCAN": -3.28, "HSE06": -3.35, "PBEsol": -3.21}, {"member": "hydroxylated monoclinic ZrO₂(-111), with 4.5 bridging OH per nm²", "note": "1s of C in AcOH, bonded to 2 O and C; counted from free AcOH's C bonded to 2 O and C; its own record has a doubt; its sort is unchecked against measurements. Its energy was slow to settle, probably as electrons drifted into a level that the hole pulls down, so every functional's value may include some or all of that transfer.", "r²SCAN": -1.5, "HSE06": -1.4, "PBEsol": -1.58}, {"member": "hydroxylated hexagonal La₂O₃(0001), with 10.0 OH per nm²", "note": "1s of C in AcOH, bonded to 2 O and C, and to O of the surface; counted from free AcOH's C bonded to 2 O and C; its own record has a doubt; its sort is unchecked against measurements. Its energy was slow to settle, as La₂O₃'s is without a hole too.", "r²SCAN": -2.68, "HSE06": -2.69, "PBEsol": -2.68}, {"member": "hydroxylated monoclinic HfO₂(-111), with 2.3 terminal OH and 2.3 bridging OH per nm²", "note": "1s of C in AcOH, bonded to 2 O and C; counted from free AcOH's C bonded to 2 O and C; its own record has a doubt; its sort is unchecked against measurements. Its energy was slow to settle, probably as electrons drifted into a level that the hole pulls down, so every functional's value may include some or all of that transfer.", "HSE06": -0.82, "PBEsol": -1.03}]}, {"quantity": "shift from free AcOH's O bonded to C, in eV", "methods_and_checks": ["Plane-wave PAW DFT in VASP 6.6.1, as the difference of total energies with and without a core hole, corrected on a surface for the hole's periodic images. Each functional takes the same structure, which r²SCAN+rVV10 in our DFT code relaxed, mostly from a learned potential's proposal. Each element's binding energies are tied to one measured line, so the functionals' agreement on their size shows little, and it's their changes between members that test them. The runs have a frozen core, and on our test molecules r²SCAN's 2p shifts of Al, Si, P and S were on average 6 to 7% larger than all-electron PySCF's, by up to 0.6 eV, and some metals' were off by as large a share or more. A small shift whose initial- and final-state parts nearly cancel can be off by a larger one. A member with unlike atoms of an element gives the sort that its note names. Unless the quantity names an element, that atom can be of another element from one member to the next, as the one that binds comes first. Outside metals each face has its own zero, its vacuum level, so a change of binding energy between faces includes that of their potentials, and spectra wouldn't show it as it stands. Members can differ in their site and coverage, and their own records have the known errors."], "members": [{"member": "hydroxylated α-Al₂O₃(0001), with 15.3 bridging OH per nm²", "note": "1s of O in AcOH (which has no bond to the surface), bonded to C; counted from free AcOH's O bonded to C", "r²SCAN": -1.55, "HSE06": -1.59, "PBEsol": -1.57}, {"member": "α-cristobalite SiO₂(101) with 4.9 single silanols per nm²", "note": "1s of O in AcOH (which has no bond to the surface), bonded to C; counted from free AcOH's O bonded to C; its sort is unchecked against measurements", "r²SCAN": 0.11, "HSE06": 0.09, "PBEsol": 0.09}, {"member": "hydroxylated wurtzite ZnO(0001), with 5.6 bridging OH per nm²", "note": "1s of O in AcOH, bonded to C, and to Zn of the surface; counted from free AcOH's O bonded to C; its own record has a doubt", "r²SCAN": -4.39, "HSE06": -4.52, "PBEsol": -4.33}, {"member": "hydroxylated monoclinic ZrO₂(-111), with 4.5 bridging OH per nm²", "note": "1s of O in AcOH, bonded to C, and to Zr of the surface; counted from free AcOH's O bonded to C; its sort is unchecked against measurements", "r²SCAN": -1.35, "HSE06": -1.37, "PBEsol": -1.38}, {"member": "hydroxylated hexagonal La₂O₃(0001), with 10.0 OH per nm²", "note": "1s of O in AcOH, bonded to C, and to 2 La of the surface; counted from free AcOH's O bonded to C; its own record has a doubt; its sort is unchecked against measurements. Its energy was slow to settle, as La₂O₃'s is without a hole too.", "HSE06": -3.98, "PBEsol": -3.91}, {"member": "hydroxylated monoclinic HfO₂(-111), with 2.3 terminal OH and 2.3 bridging OH per nm²", "note": "1s of O in AcOH, bonded to C, and to Hf of the surface; counted from free AcOH's O bonded to C; its sort is unchecked against measurements", "r²SCAN": -0.75, "HSE06": -0.78, "PBEsol": -0.8}]}, {"quantity": "shift from free AcOH's C bonded to 3 H and C, in eV", "methods_and_checks": ["Plane-wave PAW DFT in VASP 6.6.1, as the difference of total energies with and without a core hole, corrected on a surface for the hole's periodic images. Each functional takes the same structure, which r²SCAN+rVV10 in our DFT code relaxed, mostly from a learned potential's proposal. Each element's binding energies are tied to one measured line, so the functionals' agreement on their size shows little, and it's their changes between members that test them. The runs have a frozen core, and on our test molecules r²SCAN's 2p shifts of Al, Si, P and S were on average 6 to 7% larger than all-electron PySCF's, by up to 0.6 eV, and some metals' were off by as large a share or more. A small shift whose initial- and final-state parts nearly cancel can be off by a larger one. A member with unlike atoms of an element gives the sort that its note names. Unless the quantity names an element, that atom can be of another element from one member to the next, as the one that binds comes first. Outside metals each face has its own zero, its vacuum level, so a change of binding energy between faces includes that of their potentials, and spectra wouldn't show it as it stands. Members can differ in their site and coverage, and their own records have the known errors."], "members": [{"member": "hydroxylated α-Al₂O₃(0001), with 15.3 bridging OH per nm²", "note": "1s of C in AcOH (which has no bond to the surface), bonded to 3 H and C; counted from free AcOH's C bonded to 3 H and C", "r²SCAN": -1.17, "HSE06": -1.16, "PBEsol": -1.2}, {"member": "α-cristobalite SiO₂(101) with 4.9 single silanols per nm²", "note": "1s of C in AcOH (which has no bond to the surface), bonded to 3 H and C; counted from free AcOH's C bonded to 3 H and C; its sort is unchecked against measurements", "r²SCAN": -0.12, "HSE06": -0.11, "PBEsol": -0.16}, {"member": "hydroxylated wurtzite ZnO(0001), with 5.6 bridging OH per nm²", "note": "1s of C in AcOH, bonded to 3 H and C; counted from free AcOH's C bonded to 3 H and C; its own record has a doubt", "r²SCAN": -3.53, "HSE06": -3.58, "PBEsol": -3.47}, {"member": "hydroxylated monoclinic ZrO₂(-111), with 4.5 bridging OH per nm²", "note": "1s of C in AcOH, bonded to 3 H and C; counted from free AcOH's C bonded to 3 H and C; its sort is unchecked against measurements", "r²SCAN": -1.31, "HSE06": -1.28, "PBEsol": -1.34}, {"member": "hydroxylated hexagonal La₂O₃(0001), with 10.0 OH per nm²", "note": "1s of C in AcOH, bonded to 3 H and C; counted from free AcOH's C bonded to 3 H and C; its own record has a doubt; its sort is unchecked against measurements. Its energy was slow to settle, as La₂O₃'s is without a hole too.", "r²SCAN": -2.61, "HSE06": -2.59, "PBEsol": -2.64}, {"member": "hydroxylated monoclinic HfO₂(-111), with 2.3 terminal OH and 2.3 bridging OH per nm²", "note": "1s of C in AcOH, bonded to 3 H and C; counted from free AcOH's C bonded to 3 H and C; its sort is unchecked against measurements", "r²SCAN": -0.8, "HSE06": -0.78, "PBEsol": -0.86}], "agreement": {"margin": 0.1, "all methods": {"on_each_member's_sign": {"agree": 6, "disagree": 0}, "on_each_pair's_order": {"agree": 15, "disagree": 0}}, "HSE06 against r²SCAN": {"on_each_member's_sign": {"agree": 6, "disagree": 0}, "on_each_pair's_order": {"agree": 15, "disagree": 0}, "mean_difference": 0.00667, "mean_absolute_difference_as_percent_of_the_mean_size": 1.5, "mean_absolute_difference_in_changes_between_members_as_percent_of_their_mean_size": 1.9}, "PBEsol against r²SCAN": {"on_each_member's_sign": {"agree": 6, "disagree": 0}, "on_each_pair's_order": {"agree": 15, "disagree": 0}, "mean_difference": -0.0217, "mean_absolute_difference_as_percent_of_the_mean_size": 2.6, "mean_absolute_difference_in_changes_between_members_as_percent_of_their_mean_size": 2.8}}}, {"quantity": "shift from the substrate's own line, of a surface atom that the species has changed, in eV", "methods_and_checks": ["Plane-wave PAW DFT in VASP 6.6.1, as the difference of total energies with and without a core hole, corrected on a surface for the hole's periodic images. Each functional takes the same structure, which r²SCAN+rVV10 in our DFT code relaxed, mostly from a learned potential's proposal. Each element's binding energies are tied to one measured line, so the functionals' agreement on their size shows little, and it's their changes between members that test them. The runs have a frozen core, and on our test molecules r²SCAN's 2p shifts of Al, Si, P and S were on average 6 to 7% larger than all-electron PySCF's, by up to 0.6 eV, and some metals' were off by as large a share or more. A small shift whose initial- and final-state parts nearly cancel can be off by a larger one. A member with unlike atoms of an element gives the sort that its note names. Unless the quantity names an element, that atom can be of another element from one member to the next, as the one that binds comes first. Outside metals each face has its own zero, its vacuum level, so a change of binding energy between faces includes that of their potentials, and spectra wouldn't show it as it stands. Members can differ in their site and coverage, and their own records have the known errors."], "members": [{"member": "hydroxylated wurtzite ZnO(0001), with 5.6 bridging OH per nm²", "note": "2p3/2 of surface Zn bonded to 3 O, and to O of the species; the mean of 1 at -0.18 and 1 at 0.40 in r²SCAN; its own record has a doubt. Its polar slab has a field that, by a PBEsol test of one ending, lowers the top's lines against the substrate's own by roughly 0.2 eV, which can be most of a shift.", "r²SCAN": 0.11, "HSE06": 0.14, "PBEsol": 0.08}, {"member": "hydroxylated monoclinic ZrO₂(-111), with 4.5 bridging OH per nm²", "note": "3d5/2 of surface Zr bonded to 6 O, and to O of the species; its sort is unchecked against measurements", "r²SCAN": 0.1, "HSE06": 0.11, "PBEsol": 0.11}, {"member": "hydroxylated hexagonal La₂O₃(0001), with 10.0 OH per nm²", "note": "1s of surface O bonded to H and 2 La, and to C of the species; its own record has a doubt; its sort is unchecked against measurements. Its energy was slow to settle, as La₂O₃'s is without a hole too.", "r²SCAN": 4.02, "HSE06": 4.1, "PBEsol": 3.74}, {"member": "hydroxylated monoclinic HfO₂(-111), with 2.3 terminal OH and 2.3 bridging OH per nm²", "note": "4f7/2 of surface Hf bonded to 6 O, and to O of the species; its sort is unchecked against measurements", "r²SCAN": 0.2, "HSE06": 0.22, "PBEsol": 0.19}], "agreement": {"margin": 0.1, "all methods": {"on_each_member's_sign": {"agree": 2, "disagree": 0, "too_close_to_tell": 2}, "on_each_pair's_order": {"agree": 3, "disagree": 0, "too_close_to_tell": 3}}, "HSE06 against r²SCAN": {"on_each_member's_sign": {"agree": 3, "disagree": 0, "too_close_to_tell": 1}, "on_each_pair's_order": {"agree": 3, "disagree": 0, "too_close_to_tell": 3}, "mean_difference": 0.035, "mean_absolute_difference_as_percent_of_the_mean_size": 3.2, "mean_absolute_difference_in_changes_between_members_as_percent_of_their_mean_size": 1.9}, "PBEsol against r²SCAN": {"on_each_member's_sign": {"agree": 2, "disagree": 0, "too_close_to_tell": 2}, "on_each_pair's_order": {"agree": 3, "disagree": 0, "too_close_to_tell": 3}, "mean_difference": -0.0775, "mean_absolute_difference_as_percent_of_the_mean_size": 7.4, "mean_absolute_difference_in_changes_between_members_as_percent_of_their_mean_size": 7.5}}}]}